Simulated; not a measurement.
{"material": "amorphous Si₀.₆La₀.₄O₁.₃₁N₀.₃₃ on Si", "family": "amorphous insulators on silicon, germanium and other cubic channels", "design": {"channel": "Si", "host": "Si", "guest": "La", "share": 0.4, "nitrogen": 0.2}, "what": "one periodic stack of amorphous Si₀.₆La₀.₄O₁.₃₁N₀.₃₃ and Si(001), with two interfaces", "formula": "La18N18O70Si115", "method": "A stack is periodic, with two abrupt interfaces on Si(001), and has no native oxide, interlayer, hydrogen or fixed charge. The insulator has just enough extra anions to take the electrons of the faces' cut bonds. The insulator was melted and quenched between the faces by the learned potential PET-MAD, with every mass set to 25 u, under restraints that keep the channel whole, its back bonds free of anions, the anions apart and the film unpolarised. Then r²SCAN relaxed it for up to about eight steps at one k-point, with the channel's inner planes held, and lined up the two sides by the potentials at their atoms. The insulator's edges are medians over 6 cells of the glass alone, which PET-MAD quenched and r²SCAN relaxed. They are from PBE0 with 1/ε∞ of exact exchange, in one snapshot of PET-MAD's zero-point and 300 K vibrations. The channel's edges are HSE06's at r²SCAN's lattice, with the valence edge raised as spin–orbit coupling raises r²SCAN's. The code is our DFT code, but for the channel's lattice and spin–orbit shift and the glass's ε∞, which are VASP's.", "check_against_measurements": {"summary": "This method failed its check, against internal photoemission from one group on 12 channels and photoemission from seven groups on silicon. Between channels, a change in the insulator's conduction edge over the channel's valence edge was 0.68 eV off (root mean square), where 0.5 was allowed and predicting no change gives 0.70. A change of insulator was 0.69 eV off for electrons, against 0.64, and 0.87 for holes, against 0.92. Without silica, both were about twice as far off as predicting no change. Against internal photoemission, the conduction edges of insulators other than silica lay 0.5 eV too low on silicon, on average, and 0.5 eV too high on germanium. Barriers for holes were 0.7 eV too high on average, and Al₂O₃'s and HfO₂'s on silicon 0.9 to 2.3 eV too high. Nine of the alloy channels weren't compared, SiGe among them. The channel's gap, which the barrier for electrons subtracts, is unchecked, as are the density, the permittivity and the bonds.", "properties": {}}, "caveats": ["The potential feels no long-range field, and it sets where the ions near the interface end up, and so the interface's dipole. Melting eight pairs again in r²SCAN moved their mean barriers by up to 0.7 eV, and the standard errors leave that out.", "A stack has a gap if r²SCAN gives it over 0.3 eV at its one k-point. The others are averaged in, and the mean is unsound if they are the majority.", "By our own rule, a cell is partly crystallised if its cations' strongest Bragg peak is over half a perfect crystal's. Glassy ones have 0.15 to 0.4 of it, and some lie between.", "The hybrid's gaps of these glasses can miss those of real films by about 2 eV either way. Silica's is 9.9 eV against a measured 8.9 (Afanas'ev and Stesmans, 2000)."], "against_photoemission": "This very pair wasn't compared. In the check's Si₀.₅₇Hf₀.₄₃O₁.₂₆N₀.₄₉ on Si, the insulator's conduction edge over the channel's valence edge is 0.38 eV above one group's measured value, and the barrier for holes is 0.60 eV above one group's measured value. Nitrogen moves the valence edge, and this design may miss by another amount.", "this_stack": {"electron_barrier_ev": 2.435, "hole_barrier_ev": 2.364, "r2scan_gap_at_one_k_point_ev": 1.168}, "mean_of_all_stacks": {"electron_barrier_ev": 2.025, "hole_barrier_ev": 2.772, "percent_with_a_gap": 70.0}, "partly_crystallised": false, "strongest_bragg_peak_of_the_cations": 0.166, "mean_atom_of_the_channel_faces": {"bonds_to_insulator_anions": 2.0, "bonds_to_insulator_cations": 0.062, "bonds_along_the_face": 0.0, "share_with_under_four_bonds": 0.0}, "largest_force_left_ev_angstrom": 0.075, "quench_ps": 13.8, "structure_from_learned_potential": {"lattice_angstrom": [[10.88, 0.0, 0.0], [0.0, 10.88, 0.0], [0.0, 0.0, 30.97]], "sites_fractional": [["Si", 0.0231, 0.0166, 0.4442], ["Si", 0.2355, 0.2266, 0.4362], ["Si", 0.9812, 0.4781, 0.4375], ["Si", 0.298, 0.7632, 0.447], ["Si", 0.4851, 0.993, 0.4369], ["Si", 0.7807, 0.2642, 0.4376], ["Si", 0.528, 0.5132, 0.4341], ["Si", 0.7281, 0.7301, 0.4356], ["Si", 0.1285, 0.3751, 0.3955], ["Si", 0.3758, 0.1247, 0.3925], ["Si", 0.1326, 0.8653, 0.4042], ["Si", 0.3777, 0.6214, 0.396], ["Si", 0.634, 0.3676, 0.3942], ["Si", 0.8839, 0.1179, 0.3958], ["Si", 0.6293, 0.8821, 0.3948], ["Si", 0.8774, 0.6241, 0.3953], ["Si", 0.0031, 0.2492, 0.3515], ["Si", 0.2453, 0.9941, 0.353], ["Si", 0.0048, 0.7529, 0.3544], ["Si", 0.25, 0.5016, 0.3519], ["Si", 0.5014, 0.2512, 0.3509], ["Si", 0.7536, 0.0025, 0.3511], ["Si", 0.5012, 0.7518, 0.3518], ["Si", 0.752, 0.5004, 0.3506], ["Si", 0.125, 0.125, 0.3074], ["Si", 0.375, 0.375, 0.3074], ["Si", 0.125, 0.625, 0.3074], ["Si", 0.375, 0.875, 0.3074], ["Si", 0.625, 0.125, 0.3074], ["Si", 0.875, 0.375, 0.3074], ["Si", 0.625, 0.625, 0.3074], ["Si", 0.875, 0.875, 0.3074], ["Si", 0.0, 0.0, 0.2635], ["Si", 0.25, 0.25, 0.2635], ["Si", 0.0, 0.5, 0.2635], ["Si", 0.25, 0.75, 0.2635], ["Si", 0.5, 0.0, 0.2635], ["Si", 0.75, 0.25, 0.2635], ["Si", 0.5, 0.5, 0.2635], ["Si", 0.75, 0.75, 0.2635], ["Si", 0.125, 0.375, 0.2196], ["Si", 0.375, 0.125, 0.2196], ["Si", 0.125, 0.875, 0.2196], ["Si", 0.375, 0.625, 0.2196], ["Si", 0.625, 0.375, 0.2196], ["Si", 0.875, 0.125, 0.2196], ["Si", 0.625, 0.875, 0.2196], ["Si", 0.875, 0.625, 0.2196], ["Si", 0.0, 0.25, 0.1756], ["Si", 0.25, 0.0, 0.1756], ["Si", 0.0, 0.75, 0.1756], ["Si", 0.25, 0.5, 0.1756], ["Si", 0.5, 0.25, 0.1756], ["Si", 0.75, 0.0, 0.1756], ["Si", 0.5, 0.75, 0.1756], ["Si", 0.75, 0.5, 0.1756], ["Si", 0.125, 0.125, 0.1317], ["Si", 0.375, 0.375, 0.1317], ["Si", 0.125, 0.625, 0.1317], ["Si", 0.375, 0.875, 0.1317], ["Si", 0.625, 0.125, 0.1317], ["Si", 0.875, 0.375, 0.1317], ["Si", 0.625, 0.625, 0.1317], ["Si", 0.875, 0.875, 0.1317], ["Si", 0.0032, 0.9945, 0.0893], ["Si", 0.2487, 0.2492, 0.0876], ["Si", 0.9971, 0.5005, 0.0861], ["Si", 0.2486, 0.7507, 0.0858], ["Si", 0.498, 0.0025, 0.0881], ["Si", 0.745, 0.2536, 0.0851], ["Si", 0.5022, 0.5001, 0.0864], ["Si", 0.7578, 0.7418, 0.0902], ["Si", 0.1201, 0.372, 0.0433], ["Si", 0.367, 0.1189, 0.0425], ["Si", 0.1196, 0.8723, 0.0408], ["Si", 0.3845, 0.6343, 0.0426], ["Si", 0.6142, 0.3742, 0.0365], ["Si", 0.8793, 0.1204, 0.0478], ["Si", 0.638, 0.8762, 0.0521], ["Si", 0.868, 0.6204, 0.0401], ["Si", 0.0117, 0.2206, 0.0015], ["Si", 0.2205, 0.0183, 0.9966], ["Si", 0.9711, 0.7679, 0.9975], ["Si", 0.2737, 0.4802, 0.0062], ["Si", 0.4623, 0.2556, 0.9945], ["Si", 0.7742, 0.9773, 0.0062], ["Si", 0.529, 0.7665, 0.0028], ["Si", 0.7145, 0.5296, 0.9937], ["O", 0.0928, 0.9992, 0.8339], ["O", 0.7521, 0.2817, 0.6123], ["O", 0.5683, 0.4802, 0.7218], ["O", 0.3223, 0.7542, 0.5777], ["Si", 0.0841, 0.6038, 0.6547], ["O", 0.9726, 0.9716, 0.4937], ["La", 0.042, 0.1547, 0.6363], ["N", 0.6753, 0.0375, 0.7229], ["N", 0.9839, 0.7004, 0.6311], ["O", 0.5004, 0.885, 0.9686], ["La", 0.2949, 0.8962, 0.6598], ["O", 0.0915, 0.2599, 0.7059], ["Si", 0.9605, 0.7678, 0.5816], ["O", 0.6884, 0.5743, 0.5279], ["O", 0.1, 0.542, 0.8032], ["N", 0.0103, 0.7117, 0.9452], ["O", 0.7588, 0.7742, 0.4855], ["O", 0.1648, 0.5921, 0.8891], ["Si", 0.5563, 0.014, 0.947], ["La", 0.826, 0.7779, 0.6862], ["O", 0.4323, 0.7127, 0.6992], ["O", 0.6556, 0.5535, 0.8326], ["N", 0.1148, 0.1385, 0.4569], ["O", 0.2758, 0.29, 0.6542], ["O", 0.889, 0.6685, 0.7634], ["Si", 0.5085, 0.77, 0.7399], ["O", 0.1263, 0.1329, 0.9852], ["O", 0.6938, 0.0328, 0.9659], ["La", 0.7533, 0.7458, 0.8118], ["N", 0.5041, 0.2662, 0.6281], ["Si", 0.2137, 0.6917, 0.544], ["O", 0.3862, 0.534, 0.8428], ["La", 0.109, 0.0162, 0.7502], ["O", 0.8008, 0.5535, 0.6985], ["O", 0.9904, 0.7094, 0.8563], ["Si", 0.5255, 0.2517, 0.8989], ["O", 0.1088, 0.3244, 0.8588], ["O", 0.4631, 0.5804, 0.5556], ["O", 0.9362, 0.5001, 0.5591], ["O", 0.6544, 0.7511, 0.7373], ["N", 0.5051, 0.1448, 0.7802], ["Si", 0.8191, 0.299, 0.7483], ["O", 0.8688, 0.8745, 0.9854], ["O", 0.4668, 0.9123, 0.7444], ["O", 0.3831, 0.9924, 0.84], ["O", 0.5667, 0.7837, 0.5353], ["O", 0.1953, 0.5402, 0.5486], ["Si", 0.829, 0.0517, 0.7201], ["O", 0.223, 0.6572, 0.6599], ["La", 0.717, 0.0024, 0.5157], ["La", 0.8369, 0.3235, 0.5426], ["La", 0.5949, 0.5874, 0.9005], ["N", 0.594, 0.3615, 0.5544], ["O", 0.4156, 0.2228, 0.8593], ["La", 0.2172, 0.8971, 0.8837], ["O", 0.5237, 0.054, 0.482], ["N", 0.4518, 0.7674, 0.8702], ["Si", 0.5046, 0.9062, 0.8556], ["N", 0.4363, 0.0891, 0.6888], ["La", 0.2275, 0.6573, 0.7453], ["O", 0.0424, 0.5362, 0.4804], ["O", 0.6591, 0.2396, 0.8781], ["Si", 0.7139, 0.7208, 0.5341], ["O", 0.3533, 0.3646, 0.9823], ["Si", 0.3889, 0.1308, 0.815], ["La", 0.8844, 0.3257, 0.8996], ["Si", 0.9247, 0.7684, 0.901], ["O", 0.9007, 0.1351, 0.8644], ["O", 0.9059, 0.9229, 0.7303], ["La", 0.6604, 0.0992, 0.6398], ["N", 0.6067, 0.0568, 0.5703], ["Si", 0.6193, 0.3561, 0.6088], ["O", 0.0314, 0.6022, 0.7067], ["La", 0.7155, 0.1068, 0.8158], ["Si", 0.0087, 0.0137, 0.5437], ["Si", 0.14, 0.2042, 0.5074], ["Si", 0.9132, 0.5527, 0.7341], ["Si", 0.5209, 0.0539, 0.734], ["O", 0.7446, 0.204, 0.4834], ["N", 0.2327, 0.7349, 0.8252], ["O", 0.2768, 0.2546, 0.4894], ["O", 0.209, 0.8564, 0.7273], ["Si", 0.0935, 0.5807, 0.9367], ["N", 0.4939, 0.1667, 0.9471], ["O", 0.0308, 0.451, 0.935], ["N", 0.3134, 0.7239, 0.5012], ["N", 0.8883, 0.1618, 0.7539], ["Si", 0.1178, 0.6408, 0.8407], ["O", 0.133, 0.0204, 0.6724], ["La", 0.2604, 0.3843, 0.8977], ["O", 0.0535, 0.3052, 0.5265], ["O", 0.2571, 0.1614, 0.794], ["Si", 0.38, 0.6818, 0.8318], ["O", 0.9027, 0.1063, 0.5599], ["O", 0.7486, 0.3264, 0.7024], ["O", 0.2194, 0.5639, 0.9654], ["O", 0.1424, 0.0868, 0.5419], ["O", 0.9226, 0.4146, 0.7532], ["O", 0.4479, 0.6912, 0.7824], ["O", 0.4891, 0.3922, 0.9097], ["O", 0.0219, 0.9132, 0.5823], ["Si", 0.9555, 0.0014, 0.8542], ["O", 0.7464, 0.4818, 0.9455], ["La", 0.4508, 0.1699, 0.5487], ["O", 0.3292, 0.0919, 0.612], ["Si", 0.6835, 0.4586, 0.6886], ["N", 0.8076, 0.7833, 0.5699], ["O", 0.4994, 0.4638, 0.4829], ["O", 0.1033, 0.4506, 0.6508], ["O", 0.7259, 0.3208, 0.7881], ["O", 0.5608, 0.9874, 0.8956], ["Si", 0.3874, 0.1833, 0.6491], ["La", 0.4123, 0.5158, 0.6627], ["La", 0.122, 0.3316, 0.785], ["O", 0.8652, 0.0694, 0.6681], ["O", 0.8746, 0.3784, 0.4532], ["O", 0.3901, 0.8804, 0.4451], ["O", 0.6138, 0.6508, 0.9811], ["O", 0.9712, 0.9128, 0.8983], ["N", 0.2635, 0.4436, 0.7245], ["N", 0.0592, 0.7139, 0.5415], ["La", 0.536, 0.4213, 0.7925], ["O", 0.7828, 0.7378, 0.8951], ["O", 0.6199, 0.6293, 0.4424], ["Si", 0.1833, 0.3653, 0.6874], ["O", 0.9225, 0.244, 0.9615], ["Si", 0.5612, 0.491, 0.5302], ["N", 0.6269, 0.4857, 0.6394], ["Si", 0.0483, 0.5519, 0.533], ["Si", 0.4317, 0.7209, 0.5402], ["O", 0.2604, 0.9615, 0.9509], ["O", 0.8579, 0.9347, 0.8231], ["O", 0.6087, 0.9083, 0.8198]]}, "structure_after_r2scan": {"lattice_angstrom": [[10.88, 0.0, 0.0], [0.0, 10.88, 0.0], [0.0, 0.0, 30.97]], "sites_fractional": [["Si", 0.019, 0.0174, 0.4436], ["Si", 0.2333, 0.2266, 0.4362], ["Si", 0.979, 0.4782, 0.4373], ["Si", 0.2958, 0.7659, 0.4458], ["Si", 0.4833, 0.9947, 0.4368], ["Si", 0.7787, 0.2641, 0.4371], ["Si", 0.5258, 0.5149, 0.4327], ["Si", 0.7263, 0.7309, 0.435], ["Si", 0.1282, 0.3761, 0.3959], ["Si", 0.3743, 0.1254, 0.3925], ["Si", 0.13, 0.866, 0.4042], ["Si", 0.3753, 0.6232, 0.3953], ["Si", 0.6323, 0.3674, 0.394], ["Si", 0.882, 0.1187, 0.3953], ["Si", 0.6281, 0.8838, 0.3948], ["Si", 0.8766, 0.6247, 0.3952], ["Si", 0.0033, 0.2493, 0.3513], ["Si", 0.2446, 0.9939, 0.3528], ["Si", 0.0042, 0.7525, 0.3537], ["Si", 0.2492, 0.5015, 0.3514], ["Si", 0.5006, 0.2508, 0.3505], ["Si", 0.7528, 0.0028, 0.3507], ["Si", 0.5014, 0.7521, 0.3516], ["Si", 0.7513, 0.5001, 0.3505], ["Si", 0.125, 0.125, 0.3074], ["Si", 0.375, 0.375, 0.3074], ["Si", 0.125, 0.625, 0.3074], ["Si", 0.375, 0.875, 0.3074], ["Si", 0.625, 0.125, 0.3074], ["Si", 0.875, 0.375, 0.3074], ["Si", 0.625, 0.625, 0.3074], ["Si", 0.875, 0.875, 0.3074], ["Si", 0.0, 0.0, 0.2635], ["Si", 0.25, 0.25, 0.2635], ["Si", 0.0, 0.5, 0.2635], ["Si", 0.25, 0.75, 0.2635], ["Si", 0.5, 0.0, 0.2635], ["Si", 0.75, 0.25, 0.2635], ["Si", 0.5, 0.5, 0.2635], ["Si", 0.75, 0.75, 0.2635], ["Si", 0.125, 0.375, 0.2196], ["Si", 0.375, 0.125, 0.2196], ["Si", 0.125, 0.875, 0.2196], ["Si", 0.375, 0.625, 0.2196], ["Si", 0.625, 0.375, 0.2196], ["Si", 0.875, 0.125, 0.2196], ["Si", 0.625, 0.875, 0.2196], ["Si", 0.875, 0.625, 0.2196], ["Si", 0.0, 0.25, 0.1756], ["Si", 0.25, 0.0, 0.1756], ["Si", 0.0, 0.75, 0.1756], ["Si", 0.25, 0.5, 0.1756], ["Si", 0.5, 0.25, 0.1756], ["Si", 0.75, 0.0, 0.1756], ["Si", 0.5, 0.75, 0.1756], ["Si", 0.75, 0.5, 0.1756], ["Si", 0.125, 0.125, 0.1317], ["Si", 0.375, 0.375, 0.1317], ["Si", 0.125, 0.625, 0.1317], ["Si", 0.375, 0.875, 0.1317], ["Si", 0.625, 0.125, 0.1317], ["Si", 0.875, 0.375, 0.1317], ["Si", 0.625, 0.625, 0.1317], ["Si", 0.875, 0.875, 0.1317], ["Si", 0.0019, 0.9955, 0.0893], ["Si", 0.2483, 0.2498, 0.0876], ["Si", 0.9968, 0.5012, 0.0863], ["Si", 0.2482, 0.7511, 0.0861], ["Si", 0.4966, 0.0046, 0.0885], ["Si", 0.7436, 0.2555, 0.0854], ["Si", 0.5016, 0.5015, 0.0863], ["Si", 0.7571, 0.7429, 0.0903], ["Si", 0.1199, 0.3732, 0.0434], ["Si", 0.3675, 0.1208, 0.0421], ["Si", 0.1201, 0.8733, 0.0411], ["Si", 0.3841, 0.6368, 0.0423], ["Si", 0.6139, 0.3763, 0.0362], ["Si", 0.8769, 0.1231, 0.0484], ["Si", 0.6375, 0.88, 0.0532], ["Si", 0.8685, 0.6221, 0.0401], ["Si", 0.0117, 0.2215, 0.0024], ["Si", 0.2208, 0.0196, 0.997], ["Si", 0.9689, 0.7725, 0.9982], ["Si", 0.2719, 0.4829, 0.0064], ["Si", 0.4609, 0.2599, 0.9941], ["Si", 0.7717, 0.9809, 0.0068], ["Si", 0.5301, 0.7706, 0.0038], ["Si", 0.7139, 0.5334, 0.9942], ["O", 0.0935, 0.006, 0.8348], ["O", 0.7466, 0.2907, 0.6113], ["O", 0.563, 0.4826, 0.7215], ["O", 0.3178, 0.757, 0.5763], ["Si", 0.0807, 0.6083, 0.6539], ["O", 0.9671, 0.9727, 0.4926], ["La", 0.0533, 0.1539, 0.634], ["N", 0.6762, 0.0362, 0.7203], ["N", 0.9781, 0.7031, 0.6305], ["O", 0.5014, 0.8859, 0.9686], ["La", 0.3014, 0.8993, 0.6623], ["O", 0.0868, 0.2624, 0.7053], ["Si", 0.9541, 0.7696, 0.5809], ["O", 0.6835, 0.5748, 0.5261], ["O", 0.0913, 0.5462, 0.8045], ["N", 0.008, 0.7181, 0.9459], ["O", 0.7556, 0.7754, 0.4849], ["O", 0.1617, 0.5999, 0.8897], ["Si", 0.5538, 0.018, 0.947], ["La", 0.8219, 0.7847, 0.6846], ["O", 0.4289, 0.7128, 0.699], ["O", 0.6549, 0.5627, 0.8332], ["N", 0.1112, 0.1394, 0.4561], ["O", 0.2774, 0.2965, 0.6572], ["O", 0.8876, 0.6732, 0.7623], ["Si", 0.5058, 0.7703, 0.7396], ["O", 0.1246, 0.1323, 0.9863], ["O", 0.6908, 0.0365, 0.9668], ["La", 0.7558, 0.7521, 0.8114], ["N", 0.4978, 0.2713, 0.6265], ["Si", 0.2084, 0.6938, 0.5432], ["O", 0.3834, 0.5393, 0.8431], ["La", 0.1071, 0.0219, 0.7502], ["O", 0.7943, 0.5583, 0.6978], ["O", 0.9872, 0.7165, 0.8567], ["Si", 0.5273, 0.2567, 0.8981], ["O", 0.1163, 0.3298, 0.8591], ["O", 0.458, 0.5819, 0.5544], ["O", 0.9309, 0.5031, 0.559], ["O", 0.6516, 0.7515, 0.7377], ["N", 0.5068, 0.1453, 0.7785], ["Si", 0.8149, 0.3044, 0.7474], ["O", 0.8664, 0.8784, 0.9861], ["O", 0.4658, 0.9137, 0.742], ["O", 0.3832, 0.9991, 0.8397], ["O", 0.5618, 0.7846, 0.5342], ["O", 0.1905, 0.5421, 0.5484], ["Si", 0.8295, 0.0576, 0.7187], ["O", 0.2184, 0.6646, 0.6598], ["La", 0.709, 0.0023, 0.5169], ["La", 0.8315, 0.3263, 0.5419], ["La", 0.5953, 0.5977, 0.9006], ["N", 0.587, 0.3637, 0.5533], ["O", 0.4213, 0.2307, 0.8573], ["La", 0.2167, 0.9006, 0.8837], ["O", 0.5194, 0.0577, 0.4819], ["N", 0.4474, 0.7731, 0.8698], ["Si", 0.5031, 0.9109, 0.8554], ["N", 0.4393, 0.0898, 0.6868], ["La", 0.2206, 0.6614, 0.7453], ["O", 0.0374, 0.5385, 0.4802], ["O", 0.6618, 0.2427, 0.8781], ["Si", 0.709, 0.7209, 0.5332], ["O", 0.3525, 0.3687, 0.982], ["Si", 0.3907, 0.1358, 0.8137], ["La", 0.8795, 0.3303, 0.9015], ["Si", 0.923, 0.7754, 0.9017], ["O", 0.9012, 0.1424, 0.8641], ["O", 0.9065, 0.9285, 0.7289], ["La", 0.662, 0.1067, 0.6391], ["N", 0.5964, 0.0568, 0.5713], ["Si", 0.6128, 0.362, 0.6076], ["O", 0.0267, 0.604, 0.7053], ["La", 0.7156, 0.1115, 0.8153], ["Si", 0.0004, 0.0156, 0.5428], ["Si", 0.1342, 0.2052, 0.5067], ["Si", 0.9082, 0.5575, 0.7327], ["Si", 0.5229, 0.0548, 0.7323], ["O", 0.7415, 0.2042, 0.4828], ["N", 0.2288, 0.7388, 0.8249], ["O", 0.2722, 0.2552, 0.4893], ["O", 0.2099, 0.862, 0.729], ["Si", 0.0897, 0.5859, 0.9369], ["N", 0.4935, 0.172, 0.9466], ["O", 0.0233, 0.4585, 0.935], ["N", 0.3077, 0.7238, 0.4999], ["N", 0.8826, 0.1668, 0.754], ["Si", 0.114, 0.6462, 0.8412], ["O", 0.1347, 0.0204, 0.6731], ["La", 0.2657, 0.3948, 0.8966], ["O", 0.0492, 0.3072, 0.526], ["O", 0.2587, 0.1687, 0.7934], ["Si", 0.376, 0.687, 0.8316], ["O", 0.8941, 0.1082, 0.5587], ["O", 0.7428, 0.3306, 0.7016], ["O", 0.2157, 0.5657, 0.9657], ["O", 0.1345, 0.0883, 0.5414], ["O", 0.9182, 0.4196, 0.7519], ["O", 0.4432, 0.694, 0.7821], ["O", 0.4938, 0.398, 0.909], ["O", 0.0133, 0.9158, 0.5815], ["Si", 0.9559, 0.0081, 0.8546], ["O", 0.7442, 0.487, 0.9457], ["La", 0.4436, 0.1734, 0.549], ["O", 0.3147, 0.1015, 0.6128], ["Si", 0.6774, 0.4631, 0.6879], ["N", 0.8011, 0.7845, 0.5693], ["O", 0.494, 0.467, 0.4813], ["O", 0.1062, 0.4555, 0.6501], ["O", 0.7229, 0.3272, 0.7876], ["O", 0.5597, 0.9901, 0.8959], ["Si", 0.3845, 0.1876, 0.649], ["La", 0.4055, 0.5159, 0.6617], ["La", 0.1172, 0.3361, 0.7855], ["O", 0.8688, 0.0805, 0.6674], ["O", 0.8718, 0.3789, 0.4527], ["O", 0.3881, 0.883, 0.4462], ["O", 0.6159, 0.6562, 0.9824], ["O", 0.9691, 0.9202, 0.899], ["N", 0.2543, 0.4476, 0.727], ["N", 0.0541, 0.7158, 0.5412], ["La", 0.5353, 0.4293, 0.7932], ["O", 0.7808, 0.7449, 0.8956], ["O", 0.6179, 0.6302, 0.4414], ["Si", 0.1783, 0.3697, 0.6886], ["O", 0.9214, 0.2455, 0.9628], ["Si", 0.5554, 0.4927, 0.5287], ["N", 0.6185, 0.4903, 0.6391], ["Si", 0.0434, 0.5538, 0.5328], ["Si", 0.4262, 0.7218, 0.5388], ["O", 0.2617, 0.9656, 0.9509], ["O", 0.8597, 0.9418, 0.8228], ["O", 0.608, 0.9121, 0.8197]]}, "definitions": "The barrier for holes is the channel's valence edge less the insulator's, and that for electrons is the insulator's conduction edge less the channel's. By our own rule, the glass's valence edge passes over one filled level for every 20 anions, which in oxides usually puts it 0.2 to 0.7 eV under the highest, and with nitrogen can put it further. Its conduction edge passes over up to as many empty levels that are spread over fewer than ten atoms.", "run_times": ["r²SCAN and HSE06 on the channel's crystal in our DFT code (8 atoms): 26 s on 16 vCPUs (Intel Xeon).", "melt, quench and vibrations of the glass with PET-MAD, 6 runs (106 atoms): 914 to 2,128 s each on 4 vCPUs (AMD EPYC, Intel Xeon).", "r²SCAN relaxation of the glass in our DFT code, 6 runs (106 atoms): 327 to 614 s each on 16 vCPUs (AMD EPYC, Intel Xeon).", "levels of the glass in our DFT code, once with HSE06 and twice with dielectric-dependent PBE0, 6 runs (106 atoms): 244 to 851 s each on 16 vCPUs (AMD EPYC, Intel Xeon).", "melt and quench of the insulator on the channel with PET-MAD, 10 runs (221 atoms): 563 to 2,704 s each on 16 vCPUs (AMD EPYC, Intel Xeon).", "r²SCAN relaxation of the stack in our DFT code, 10 runs (221 atoms): 109 to 311 s each on 16 vCPUs (AMD EPYC, Intel Xeon)."]}